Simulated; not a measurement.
{"material": "amorphous Ta₉₅Zr₅ oxide", "family": "amorphous high-κ oxides", "design": {"base": "Ta", "second": "Zr", "second_percent": 5, "third": null, "third_percent": 0, "fourth": null, "fourth_percent": 0, "nitrogen": 0}, "nominal_atomic_percent": {"O": 71.22, "Ta": 27.34, "Zr": 1.44}, "method": "The learned potential PET-MAD-S 1.6 cooled 6 melts of about 100 atoms (starting temperature 3900 to 4500 K) at 85 to 99 K/ps, with its pressure corrected to DFT's, to 45% of their starting temperature, and then to 300 K in a few ps. r²SCAN+rVV10 then relaxed each glass's atoms and volume at 0 K. Springs kept the hot anions from pairing. So fast a quench leaves more disorder than a real glass has, and the composition may really crystallise or unmix. VASP then calculated the cells in r²SCAN+rVV10 at one k-point, without spin. A cell counts as relaxed if no force is over 0.15 eV/Å. A learned potential proposes how the ions follow a strain or a field, and directions in which it slides are pinned. That can leave one cell's modulus a fifth too high. The moduli are Voigt's averages, an upper bound. Neighbours are counted within 1.32 times the cation's usual distance to its three nearest anions, and their means are over the cations. The mean bond length averages each kind of bond's median. The formation energy is from the elements' crystals and molecules, whose runs had their own cutoff and k-meshes, with no correction. The electrons' responses are plain r²SCAN's. The spectrum is of independent electrons on a finer mesh, with the empty bands raised by HSE06's shift. Tauc's line is fitted where α is 30,000 to 200,000 per cm, and no gap is given where it ends well below the cells' lowest transitions. The index is at 633 nm, from ε∞ in a finite field, with that spectrum's dispersion.", "check_against_measurements": {"summary": "Against measurements on dense films and bulk glasses of oxides and oxynitrides, this method's mean error, and its root-mean-square error in a change, were: density 1% low and 5% (45 cases); Young's modulus 18% low and 21% (29 cases); index 1% high and 3% (34 cases); dielectric constant κ 3% low and 37% (76 cases); Tauc gap 13% low and 23% (31 cases, and 1 with no value). Over amorphous materials of all sorts, they were 1% high and 2% for 50 bond lengths, and 1% high and 13% for 53 coordination numbers. No formation energy or thermal conductivity was compared.", "properties": {"density": {"bar": "met", "least_change_taken_as_resolved": "12%"}, "Young's modulus": {"bar": "missed, with an error in a change of 21% (23% among films), against a bar of 11% and 64% for predicting no change", "least_change_taken_as_resolved": "26%"}, "refractive index": {"bar": "missed, with an error in a change of 4.1% among films, against a bar of 3.5% and 19% for predicting no change", "least_change_taken_as_resolved": "7%"}, "dielectric constant κ": {"bar": "missed, with an error in a change of 37% (45% among films), against a bar of 15% and 90% for predicting no change", "least_change_taken_as_resolved": "57%"}, "Tauc gap": {"bar": "missed, with an error in a change of 23%, against a bar of 9% and 39% for predicting no change", "least_change_taken_as_resolved": "26%"}, "mean bond length": {"bar": "missed, with an error in a change of 2.7% among films, against a bar of 2% and 22% for predicting no change", "least_change_taken_as_resolved": "4%"}, "mean coordination number": {"bar": "missed, with an error in a change of 13% (15% among films), against a bar of 10% and 69% for predicting no change", "least_change_taken_as_resolved": "17%"}}}, "density_g_per_cm3": {"mean": 7.464, "standard_error": 0.076, "cells": 6}, "youngs_modulus_gpa": {"mean": 100.227, "standard_error": 4.777, "cells": 6}, "refractive_index": {"mean": 2.125, "standard_error": 0.013, "cells": 4}, "static_dielectric_constant": {"mean": 20.171, "standard_error": 0.586, "cells": 4}, "tauc_gap_ev": {"mean": 4.679, "standard_error": 0.021, "cells": 4}, "mean_coordination": {"mean": 5.692, "standard_error": 0.015, "cells": 6}, "mean_bond_length_angstrom": {"mean": 1.964, "standard_error": 0.004, "cells": 6}, "formation_energy_ev_per_atom": {"mean": -3.052, "standard_error": 0.005, "cells": 6}, "reuss_lower_bound_on_youngs_modulus_gpa": 82.468, "neighbours": {"O": {"Ta": {"number": 2.178, "median_distance_angstrom": 1.955}, "Zr": {"number": 0.12, "median_distance_angstrom": 2.12}}, "Ta": {"O": {"number": 5.659, "median_distance_angstrom": 1.955}}, "Zr": {"O": {"number": 6.375, "median_distance_angstrom": 2.12}}}, "spectrum": {"note": "Near and below the gap it includes the defect states that so fast a quench leaves.", "photon_energy_ev": [3.7, 4.2, 4.7, 5.2, 5.7, 6.2, 6.7, 7.2, 7.7], "epsilon_2": [0.0, 0.0, 0.04, 1.019, 3.256, 5.117, 5.772, 5.587, 5.13]}, "notes_on_the_results": {"remarks": ["HSE06's highest filled and lowest empty levels at Γ, which may be a defect's, lie 4.77, 4.61, 4.83, 4.60 eV apart in the cells. It puts the six levels on each side of the gap 1.05 eV further apart, on average, than r²SCAN does.", "Tauc's line is fitted to the cells' mean r²SCAN spectrum of independent electrons, raised by that much, where α is 30,000 to 200,000 cm⁻¹. α first reaches 10,000 cm⁻¹ at 4.85 eV and 100,000 cm⁻¹ at 5.25 eV.", "The cells' own indices are 2.145, 2.085, 2.137, 2.132, and those cells' mean density is 7.489 g/cm³."]}, "run_times": ["melt and quench on the learned potential PET-MAD-S 1.6 (with VASP's single points, to correct its pressure), 6 runs (97 to 101 atoms): 3,800 to 7,905 s each on 4 vCPUs (AMD EPYC, Intel Xeon).", "r²SCAN+rVV10 relaxation in VASP, 6 runs (97 to 101 atoms): 589 to 2,850 s each on 16 vCPUs (AMD EPYC).", "r²SCAN response to a field in VASP, 4 runs (97 to 101 atoms): 1,577 to 2,350 s each on 16 vCPUs (AMD EPYC, Intel Xeon).", "r²SCAN+rVV10 force constants in VASP, 4 runs (97 to 101 atoms): 547 to 622 s each on 16 vCPUs (AMD EPYC, Intel Xeon).", "r²SCAN+rVV10 elastic constants in VASP, 6 runs (97 to 101 atoms): 832 to 1,619 s each on 16 vCPUs (AMD EPYC, Intel Xeon).", "HSE06 levels in VASP, 4 runs (97 to 101 atoms): 221 to 352 s each on 16 vCPUs (AMD EPYC, Intel Xeon).", "r²SCAN optical spectrum in VASP, 4 runs (97 to 101 atoms): 411 to 1,029 s each on 16 vCPUs (AMD EPYC, Intel Xeon).", "r²SCAN response to a field in VASP (again, by damped steps, as the Born charges had missed their sum rule) (97 atoms): 4,244 s on 16 vCPUs (AMD EPYC)."]}